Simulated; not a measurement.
{"formula": "Pd2MnSn", "space_group": "Fm-3m", "property": "the formation energy and the cohesive energy", "method": {"name": "the RPA on formation and cohesion, starting from the crystal as relaxed in r²SCAN", "program": "VASP 6.6.1", "as_run": ["VASP calculated the energy by the RPA, with exact exchange, on r²SCAN's orbitals, for the structure that r²SCAN relaxed, and moved no atom."], "by_quantity": ["formation energy: RPA; from α-Mn and white Sn", "cohesive energy: RPA"], "in_general": "Exact exchange plus correlation in the random-phase approximation (RPA), on r²SCAN's orbitals, for the relaxed crystal, its elements and most free atoms, without vibrations. It takes metals and magnets. In our tests it missed 41 measured formation enthalpies by 0.05 eV per atom on average, and r²SCAN by 0.07. Twelve light insulators' cohesive energies were 0.1 to 0.4 eV per atom below the measurements in Goldzak et al. (2022). VASP gives the exchange and correlation energies. In a second check, our DFT code repeats them for the crystal and most elements, but no free atom. Our own scripts combine and extrapolate runs with several cutoffs, k-meshes, boxes and frozen cores.", "caveats": ["In our two tests on magnetic alloys the RPA was no surer than r²SCAN: both came within 0.02 eV per atom of CoPt's measured formation enthalpy, and bound FePt about 0.1 too strongly.", "The error is judged from the changes with the k-mesh and from tests against a second program. The cohesive energy's error also has an allowance for the free atoms, which is largest, and partly a guess, for an open d shell. Both errors leave out the RPA's own error.", "The RPA's orbitals, r²SCAN's and not PBEsol's, were chosen here partly because they matched measured energies and volumes slightly better, in tests that may have included this crystal."]}, "notes": ["VASP calculated the energy by the RPA, with exact exchange, on r²SCAN's orbitals, for the structure that r²SCAN relaxed, and moved no atom.", "In our two tests on magnetic alloys the RPA was no surer than r²SCAN: both came within 0.02 eV per atom of CoPt's measured formation enthalpy, and bound FePt about 0.1 too strongly.", "Each code has its own such shift, which cancels in a formation energy as far as the atoms keep their elements' moments.", "The error is judged from the changes with the k-mesh and from tests against a second program. The cohesive energy's error also has an allowance for the free atoms, which is largest, and partly a guess, for an open d shell. Both errors leave out the RPA's own error. The calculations went as far as 125 k-points for Pd₂MnSn."], "structure": {"cell": {"a": 6.39}, "sites": [["Pd", "8c", 0.25, 0.25, 0.25], ["Mn", "4a", 0, 0, 0], ["Sn", "4b", 0.5, 0.5, 0.5]], "relaxed_in": "r²SCAN", "starting_structure": "a measured one from the Crystallography Open Database"}, "values": {"formation_energy_by_the_RPA_in_eV_per_atom": "-0.61 (from α-Mn and white Sn)", "cohesive_energy_by_the_RPA_in_eV_per_atom": 3.83}, "notes_on_the_results": {"notes": ["Formation energy by the RPA: −0.61 ± 0.04 eV per atom, from fcc Pd (space group Fm-3m), α-Mn (space group I-43m) and white Sn (space group I4_1/amd), whose energies were found beforehand. That form of Mn is over our size limit for this set-up of the RPA, so its energy is taken as that of antiferromagnetic γ-Mn (space group I4/mmm), less the 64 meV per atom by which PBE puts that above it. r²SCAN makes the moments of metallic Mn too large, so the magnetic part of its energy is the RPA's on PBEsol's orbitals, which in VASP lowers the metal's energy by 0.03 eV for each Mn atom. Solid Pd and Sn are as r²SCAN+rVV10 relaxed them, and Mn as PBE did.", "r²SCAN itself gives a formation energy of −0.529 eV per atom, from antiferromagnetic δ-Mn (space group Im-3m, lower in r²SCAN than its usual form) and grey Sn (space group Fd-3m).", "Cohesive energy by the RPA: 3.83 ± 0.08 eV per atom, from free atoms, without zero-point motion. For comparison, it gives 3.57 for fcc Pd, 2.46 for α-Mn and 3.28 for white Sn, in eV per atom.", "r²SCAN itself gives a cohesive energy of 4.20 eV per atom. On the same structure as the RPA, exact exchange alone gives 0.4 eV per atom. All of these leave out spin–orbit coupling, which lowers a free atom of Sn, whose shell is open. That alone would make a measured cohesive energy lower, by up to about 0.08 eV per atom.", "Pd₂MnSn was run with spin, in the magnetic order that it was relaxed in, and r²SCAN's orbitals give it up to 4.0 μB on an atom.", "The energy of Pd₂MnSn is lowered by an estimated 0.01 eV per atom, in step with its pure elements' when their magnetism is taken from PBEsol's orbitals, which give truer moments."], "on_the_method": {"uncertainty_of_the_calculation": {"formation energy": "0.04 eV per atom", "cohesive energy": "0.08 eV per atom"}}}, "run_times": {"this_calculation": ["Choice of k-meshes: 2 s on 4 vCPUs (AMD EPYC).", "VASP, r²SCAN ground state, 2 runs (4 atoms, spin-polarised): 39 s (3×3×3 k-mesh) and 4.9 min (18×18×18 k-mesh) on 16 vCPUs (Intel Xeon).", "VASP, RPA@r²SCAN total energy with its ground state (4 atoms, 3×3×3 k-mesh, 460 eV cutoff, all bands, 307 eV response cutoff, spin-polarised): 21 min on 32 vCPUs (AMD EPYC).", "VASP, EXX@r²SCAN energy with its ground state, 2 runs (4 atoms, 3×3×3 k-mesh, spin-polarised): 63 s each on 16 vCPUs (AMD EPYC).", "VASP, RPA@r²SCAN total energy at reduced cutoffs with its ground state (4 atoms, 3×3×3 k-mesh, 380 eV cutoff, bands to 217 eV, 148 eV response cutoff, spin-polarised): 3.6 min on 16 vCPUs (AMD EPYC).", "VASP, RPA@r²SCAN total energy at reduced cutoffs with its ground state, 2 runs (4 atoms, 380 eV cutoff, bands to 217 eV, 148 eV response cutoff, spin-polarised): 7.0 min (4×4×4 k-mesh) and 13 min (5×5×5 k-mesh) on 32 vCPUs (AMD EPYC).", "Together these used 25 vCPU-hours."]}}